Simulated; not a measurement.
{"material": "amorphous Ti₄₅Zn₃₁Ba₁₅Ta₉ oxide", "nominal_atomic_percent": {"Ba": 5.8, "O": 61.32, "Ta": 3.48, "Ti": 17.41, "Zn": 11.99}, "how_its_cells_were_made": "The learned potential PET-MAD-S 1.6 cooled 6 melts of about 100 atoms (starting temperature 3100 to 3700 K) at 69 to 81 K/ps, with its pressure corrected to DFT's, to 45% of their starting temperature, and then to 300 K in a few ps. VASP, in r²SCAN+rVV10 without spin, then relaxed each glass's atoms and volume at 0 K. Springs kept the hot anions from pairing. So fast a quench leaves more disorder than a real glass has, and the composition may really crystallise or unmix.", "cell": "Number 3 of 6. One cell's values scatter about the glass's.", "atoms_in_the_cell": {"Ba": 6, "O": 59, "Ta": 2, "Ti": 18, "Zn": 12}, "structure": {"method": "A learned potential's quench, last relaxed in r²SCAN+rVV10 by our DFT code.", "cubic_cell_side_angstrom": 10.832, "positions_angstrom": {"Ba": [[0.34, 8.58, 1.3], [9.29, 4.78, 1.26], [4.19, 10.25, 1.53], [6.68, 6.87, 7.37], [7.78, 10.62, 9.65], [2.12, 3.0, 0.68]], "O": [[8.05, 10.05, 4.75], [1.03, 4.76, 7.23], [6.72, 0.57, 2.61], [8.95, 10.27, 1.2], [2.95, 0.54, 5.48], [9.46, 3.53, 7.5], [5.0, 5.89, 2.87], [6.61, 4.19, 6.46], [10.71, 9.45, 9.35], [9.66, 0.52, 3.35], [5.41, 0.88, 5.35], [9.21, 8.34, 3.36], [4.6, 4.01, 0.27], [5.11, 2.29, 8.24], [0.0, 6.17, 3.06], [2.41, 6.35, 4.55], [6.6, 3.78, 2.51], [5.72, 9.26, 10.4], [3.93, 1.79, 2.84], [2.79, 1.37, 9.71], [4.18, 7.27, 8.65], [2.1, 3.31, 4.42], [5.76, 1.6, 0.17], [4.72, 6.56, 0.39], [9.94, 6.89, 5.9], [1.14, 7.3, 8.24], [10.58, 2.72, 2.53], [1.13, 9.29, 4.17], [2.17, 4.97, 2.23], [9.75, 6.13, 8.28], [7.15, 6.45, 1.48], [10.39, 1.27, 8.96], [8.24, 2.55, 4.78], [2.97, 8.61, 6.14], [2.39, 5.26, 9.82], [10.76, 4.01, 9.95], [7.65, 2.54, 9.05], [5.3, 4.71, 8.71], [3.16, 2.73, 6.85], [1.64, 0.26, 7.83], [0.7, 0.56, 0.67], [2.48, 9.57, 10.28], [4.78, 3.58, 4.9], [0.06, 1.66, 5.71], [5.68, 7.08, 4.99], [7.07, 4.41, 10.72], [10.49, 9.6, 6.55], [4.21, 10.46, 7.83], [10.45, 4.32, 4.85], [3.89, 5.43, 6.69], [4.12, 9.4, 4.07], [2.7, 8.07, 2.29], [7.89, 5.85, 4.02], [10.8, 6.55, 10.8], [8.48, 8.49, 8.23], [8.08, 0.8, 7.11], [9.11, 2.15, 0.34], [6.04, 9.44, 6.43], [6.55, 8.71, 2.56]], "Ta": [[5.97, 3.03, 9.83], [7.92, 10.07, 2.8]], "Ti": [[4.09, 5.76, 9.68], [0.58, 5.83, 9.35], [5.93, 4.97, 1.26], [9.57, 2.78, 9.34], [4.32, 10.02, 5.82], [1.37, 5.0, 3.8], [1.25, 10.71, 9.65], [4.77, 3.87, 6.96], [6.94, 0.06, 5.89], [10.05, 1.16, 1.52], [9.96, 2.44, 4.33], [10.19, 8.26, 7.95], [3.34, 1.21, 8.03], [3.62, 2.13, 4.57], [10.21, 5.08, 6.78], [6.46, 6.99, 3.42], [9.52, 6.73, 4.17], [2.62, 8.3, 4.12]], "Zn": [[10.1, 9.75, 4.63], [3.35, 6.38, 1.78], [6.84, 3.91, 4.46], [7.78, 2.74, 6.92], [2.74, 6.96, 7.23], [5.74, 2.13, 2.1], [10.09, 0.62, 7.16], [1.55, 10.08, 6.16], [6.32, 7.83, 0.52], [1.34, 3.05, 6.3], [4.28, 5.58, 4.75], [4.12, 9.12, 9.26]]}}, "density": {"method": "The volume that VASP's r²SCAN+rVV10 gave after the learned potential's quench.", "known_error": "It was 4% from the measured density (root mean square) in 45 oxide glasses and dense films.", "g_per_cm3": 4.93}, "thermal_conductivity": {"method": "Calculated by the harmonic theory of Allen and Feldman, in r²SCAN+rVV10 without spin, by our plane-wave PAW DFT code. That relaxed the cell's atoms again at its volume, to 0.003 eV/Å, and found its force constants by perturbation theory, at 500 eV and Γ. They were interpolated to 4×4×4 wavevectors, with the long-ranged forces of the Born charges. A mode's diffusivity sums its couplings to the others by the heat flux, and we gave that sum's delta function a Gaussian's standard deviation of 1.1 meV, which is four spacings of the lower half of the modes. The modes have Bose–Einstein statistics, and the structure is frozen at every temperature. Anharmonicity, the long free paths of sound waves, any electrons' heat and a film's interfaces are left out.", "known_error": "It usually reads low, and it failed its check on films. For about 55 bulk oxide glasses at room temperature, it gave a median 0.8 of the measured value, and 0.65 to 1.1 for eight in ten. About a quarter of those were measured as diffusivities, which we multiplied by our own heat capacities. For 19 oxide and nitride films the median was 0.8 too, but that range was 0.5 to 1.6, and it predicted the changes between one laboratory's films no better than assuming none. In–Zn and In–Ga–Zn oxides read 0.45 to 0.75, and no oxide of Hf or Zr could be checked. Other temperatures are nearly unchecked, and the cold values can be much lower still, as Si₃N₄'s was at 100 K.", "at_300_k_w_per_m_k": 0.783, "along_x_y_and_z_at_300_k_w_per_m_k": [0.766, 0.812, 0.771], "by_temperature_w_per_m_k": {"100 K": 0.396, "150 K": 0.543, "200 K": 0.65, "250 K": 0.727, "300 K": 0.783, "400 K": 0.854, "500 K": 0.894, "600 K": 0.919}}, "dielectric_response": {"method": "Perturbation theory in r²SCAN+rVV10 by our DFT code, on a shifted 2×2×2 mesh, with the ions' part from the harmonic modes at Γ. One soft mode can dominate that part in a cell.", "known_error": "These weren't themselves checked against measurements. In 356 oxide cells both constants were a median 2% above those of a method in VASP, whose static constant erred by about 25% against measured oxides. That one was 1.6 to 1.8 times too high for five of nine films with much La or Zr, and only 0.4 to 0.6 of the four highest measured constants, those of Nb₂O₅, SrTa₂O₆, LaLuO₃ and a bismuth borate.", "electronic_dielectric_constant": 4.31, "static_dielectric_constant": 18.4, "mean_born_charges_e": {"Ba": 2.88, "O": -2.31, "Ta": 5.73, "Ti": 4.48, "Zn": 2.25}}, "run_times": ["r²SCAN+rVV10 relaxation, perturbation theory with a field and Allen–Feldman sums in our DFT code (97 atoms): 530 s on 16 vCPUs (AMD EPYC)."]}